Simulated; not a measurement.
{"formula": "TiWFe4", "space_group": "F-43m", "property": "electric field gradients and quadrupole couplings", "method": {"name": "r²SCAN", "program": "dft", "known_error": "In our tests on 74 crystals, none a known magnet or with a U, 83 quadrupole couplings lay typically 10% from the measured ones, but small ones can be far off, and in four salts with nearly degenerate d orbitals Fe's Mössbauer splittings were mostly 1.6 to 3 times too large."}, "notes": ["The gradients are for atoms at rest. Vzz is the tensor's principal value of largest size.", "Spin–orbit coupling is left out, which can move the gradients at and beside W. In our tests it moved some heavy elements' by next to nothing, and Bi's in Bi₂Se₃ by over half.", "The gradients are those of the magnetic state, whose order, uneven filling of the orbitals or slight distortion can give a site a gradient or an asymmetry that the structure's symmetry forbids. Where it makes a site's atoms differ, the largest is given.", "The remaining notes are on the crystal's structure and ground state.", "r²SCAN puts the magnetic metals Cr, Fe and Co too low in energy beside many of their compounds, so one that has been made can seem unstable, most of all where that element is among its competing phases.", "r²SCAN can give a metal moments that are too large, or that the real one lacks, and can choose the wrong order."], "structure": {"cell": {"a": 6.77}, "sites": [["Ti", "4a", 0, 0, 0], ["W", "4c", 0.25, 0.25, 0.25], ["Fe", "16e", 0.6247, 0.6247, 0.6247]], "relaxed_in": "r²SCAN", "starting_structure": "a calculated one from the Alexandria database"}, "values": {"sites": {"Ti": {"Vzz_1e21_V_per_m2": 0.0}, "W": {"Vzz_1e21_V_per_m2": 0.0}, "Fe": {"Vzz_1e21_V_per_m2": -4.78, "asymmetry": 0.0, "Vzz_axis": "along ⟨111⟩"}}}, "ground_state": {"method": "r²SCAN", "program": "dft", "energy_above_hull_meV_per_atom": 133, "magnetic_order": "ferromagnetic"}, "notes_on_the_results": {"notes": ["Among the atoms of Fe, Vzz lies along 4 different directions.", "By Löwdin's projections, Fe's d orbitals hold 6.76 electrons, and dxy + dx²−y² − (dxz + dyz)/2 − dz² is −0.10, with z along the axis of Vzz. These counts move charge from anions to cations, so they compare only between sites with like neighbours, and to about 0.03 electron. A positive imbalance makes Vzz more positive, but uneven p orbitals, which aren't counted, often outweigh it."]}, "run_times": {"this_property": ["r²SCAN single point with electric field gradients, 2 runs (6 atoms, spin-polarised): 76 s (13×13×13 k-mesh) and 2.4 min (17×17×17 k-mesh) on 4 vCPUs (AMD EPYC).", "r²SCAN single point (6 atoms, 12×12×12 k-mesh, spin-polarised): 65 s on 4 vCPUs (AMD EPYC).", "Together these used 19 vCPU-minutes."]}}